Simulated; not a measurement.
{"formula": "C28H14I2N4S12", "space_group": "P-1", "property": "magnetic ground state among collinear orders", "method": {"name": "r²SCAN+rVV10", "program": "dft", "known_error": "On metals with no moment on V to Ni or in an f shell in our tests, it told rightly whether a magnet has a net moment or is an antiferromagnet in 4 of 7, gave moments to 7 of 18 that have no magnetic order, and made weak magnets' moments several times too large. Its competing phases and elements may have used any of our builds. Put on one zero, their energies agreed within 0.13 meV per atom in nine of ten, but about one magnetic run in fifty ended in another state."}, "notes": ["The formula unit of a net moment is C₁₄H₇N₂S₆I.", "The moments are spins alone, and a site's is that within a sphere whose radius is about 0.4 of its atom's shortest bond.", "A label such as C2 counts that element's sites, in the structure's order.", "The values with spin–orbit coupling rest on a further run, with no atom moved and the spins started along c. All the others leave it out.", "Without a U, r²SCAN+rVV10 can turn an insulating salt or complex with moments into a metal.", "r²SCAN+rVV10 can give a metal moments that are too large, or that the real one lacks, and can choose the wrong order."], "caution": "Some of these results are doubtful; see the notes after them.", "structure": {"cell": {"a": 8.109, "b": 8.36, "c": 12.472, "alpha": 81.88, "beta": 82.77, "gamma": 80.78}, "sites": [["C", "2i", 0.0104, 0.0708, 0.39], ["C", "2i", 0.0205, 0.1422, 0.2786], ["C", "2i", 0.0837, 0.891, 0.7942], ["C", "2i", 0.0971, 0.0467, 0.5711], ["C", "2i", 0.1078, 0.1155, 0.4644], ["C", "2i", 0.1394, 0.246, 0.2379], ["C", "2i", 0.1991, 0.3072, 0.9173], ["C", "2i", 0.2264, 0.4695, 0.9477], ["C", "2i", 0.2375, 0.4699, 0.7094], ["C", "2i", 0.3403, 0.6474, 0.5348], ["C", "2i", 0.3507, 0.5532, 0.7408], ["C", "2i", 0.35, 0.828, 0.2279], ["C", "2i", 0.364, 0.7241, 0.4307], ["C", "2i", 0.4599, 0.9112, 0.2604], ["H", "2i", 0.0999, 0.2555, 0.9726], ["H", "2i", 0.1167, 0.5627, 0.9372], ["H", "2i", 0.1698, 0.085, 0.6276], ["H", "2i", 0.1906, 0.2064, 0.4369], ["H", "2i", 0.2539, 0.4547, 0.0324], ["H", "2i", 0.3133, 0.2187, 0.9201], ["H", "2i", 0.4748, -0.0026, 0.7904], ["N", "2i", 0.1718, 0.9191, 0.8538], ["N", "2i", 0.2419, 0.3296, 0.2075], ["S", "2i", 0.1234, 0.3253, 0.7848], ["S", "2i", 0.2004, 0.5072, 0.5724], ["S", "2i", 0.2617, 0.6861, 0.3241], ["S", "2i", 0.4087, 0.5448, 0.8712], ["S", "2i", 0.4445, 0.6872, 0.6396], ["S", "2i", 0.4986, 0.8698, 0.3953], ["I", "2i", 0.2808, 0.8607, 0.0704]], "relaxed_in": "r²SCAN+rVV10", "starting_structure": "a measured one from the Crystallography Open Database"}, "values": {"magnetic_order": "ferromagnetic", "kind_of_order_is_decided_in_this_method": false, "net_moment_μB_per_formula_unit": 0.95, "magnetisation_T": 0.027, "site_moments_μB": {"C2": 0.07, "N1": 0.04, "N2": 0.03}, "spin_polarisation_at_fermi_level_percent": null, "with_spin_orbit": {"net_spin_moment_μB_per_formula_unit": 0.94}, "without_it_on_the_same_k_points": {"net_spin_moment_μB_per_formula_unit": 0.95}, "list_of_orders": [{"order": "parallel spins", "energy_meV_per_magnetic_atom": 0}, {"order": "no moments", "energy_meV_per_magnetic_atom": 47}]}, "ground_state": {"method": "r²SCAN+rVV10", "program": "dft", "energy_above_hull_meV_per_atom": 378}, "notes_on_the_results": {"notes": ["By their coarse meshes of k-points, the list's energies can be several meV off.", "The magnetic order is undecided, since a rougher run with opposed spins, which are slight within the atomic spheres, ended near or below parallel spins and wasn't followed up. The values are for the lowest of the other states.", "No state is clearly lower than this one, of those found from seven collinear starts. The list's distances and energies, per magnetic atom, are from rougher runs with fewer k-points, on the structure relaxed from parallel spins. With the two compared states relaxed and with the full k-points, the best other state lies 33 meV per magnetic atom higher. Most of the moment lies outside the spheres of the atoms that count as magnetic, so these energies aren't couplings between those atoms' spins. One rougher run, whose opposed spins are slight within the atomic spheres, ended 1.8 meV per magnetic atom below parallel spins, and isn't counted among the other states. So parallel spins may lead by less or not at all. The atoms that count as magnetic here are 7% of the C.", "The ground state's Fermi level lies about 0.7 eV above a gap of about 0.3 eV, with 4 electrons between them for every 60 atoms, and about 0.2 eV below a gap of about 1.4 eV, with 2 holes between them for every 60 atoms. It isn't a half-metal: the minority spin has a gap of 0.31 eV, but the bands that touch have opposite spins.", "No value is given for the spin polarisation at the Fermi level, since the states vary too steeply with energy there for an average to describe them."]}}